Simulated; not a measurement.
{"formula": "CsGe2VBr8", "space_group": "P-3", "property": "effective masses", "method": {"name": "r²SCAN+U+rVV10 without spin–orbit coupling or phonons, as the bare bands' conductivity masses, averaged over each edge's carriers at 300 K", "program": "The DFT code and BoltzTraP2 26.3.1"}, "notes": ["A carrier's mass is the harmonic mean over directions.", "The distance to the next band is the least at one k-point, among the states within 0.1 eV of the edge.", "The masses are averaged over magnetic domains.", "The moments are held in their order, which a real crystal may have lost at 300 K. Another order, even of nearly the same energy, can halve or double a heavy mass.", "Values are capped at 50 mₑ. A heavier mass is only rough, and the interpolation's noise can make it far too light.", "These masses can depend strongly on the U, and with the same U two codes differed by a quarter in one of our tests. Real carriers in such a crystal may hop as small polarons, which are left out.", "The remaining notes are on the crystal's structure and ground state.", "In our tests on five chlorides and bromides, the gap in r²SCAN with a U was up to 1.5 eV too narrow.", "r²SCAN+U+rVV10 can choose the wrong magnetic order, or give one to a crystal that really has none."], "caution": "Some of these results are doubtful; see the notes after them.", "structure": {"cell": {"a": 6.936, "c": 8.929}, "sites": [["Cs", "1a", 0, 0, 0], ["Ge", "2d", "1/3", "2/3", 0.3377], ["V", "1b", 0, 0, 0.5], ["Br", "2d", "1/3", "2/3", 0.0655], ["Br", "6g", 0.0689, 0.3291, 0.6637]], "relaxed_in": "r²SCAN+U+rVV10 (U = 1 eV on V)", "starting_structure": "a calculated one from the Alexandria database"}, "values": {"electron_mass_mₑ": "over 50", "electron_masses_by_direction_mₑ": {"in the ab plane": "over 50", "along c": 37}, "electron_density_of_states_mass_mₑ": 14, "effective_density_of_conduction_states_at_300_K_per_cm3": 1.4e+21, "distance_to_the_next_conduction_band_of_its_spin_eV": 1.23, "hole_mass_mₑ": 3.4, "hole_masses_by_direction_mₑ": {"in the ab plane": 2.4, "along c": 37}, "hole_density_of_states_mass_mₑ": 9.7, "effective_density_of_valence_states_at_300_K_per_cm3": 7.6e+20, "distance_to_the_next_valence_band_of_its_spin_eV": 0.0}, "ground_state": {"method": "r²SCAN+U+rVV10", "program": "dft", "energy_above_hull_meV_per_atom": 54, "magnetic_order": "antiferromagnetic", "kind_of_order_is_decided_in_this_method": false}, "notes_on_the_results": {"notes": ["Electrons: 76 mₑ in the ab plane and 37.4 along c, with a harmonic mean of 57. Their density-of-states mass, with all bands and valleys, is 14.4 mₑ. At the edge's own wavevector, the next band of its spin lies 1.24 eV higher. Among the states within 0.1 eV of the edge, that vertical distance falls to about 1.23 eV.", "The gap of these bands, 1.17 eV, is well under HSE06's, 2.13, but HSE06 can overstate the gaps of such compounds, so either may be the nearer.", "The magnetic cell is twice as large as the crystal's primitive cell. That folds the bands, so the next band can be the same one, brought from another wavevector.", "The remaining notes are on the crystal's structure and ground state.", "The magnetic order is undecided, since the lowest states are too close to rank with confidence.", "The gap depends on the order: in r²SCAN+U+rVV10 and on the same k-points, another state, with a net moment of 2.0 μB per formula unit, has a gap that is 0.06 eV narrower."], "on_the_method": {"known_error": "We have no test on magnets or on bands as narrow as its electrons' and holes', whose masses depend strongly on the functional and the U, and whose real carriers often hop as small polarons."}}, "run_times": {"this_property": ["r²SCAN+U+rVV10 single point with band energies, 6 runs (24 atoms, 72 k-points, spin-polarised): from 88 s (bands at 37 k-points) to 5.6 min (bands at 320 k-points) on 16 vCPUs (Intel Xeon), summing to 19 min.", "BoltzTraP2, band interpolation and Boltzmann transport (24 atoms, 12 bands, 557 irreducible k-points): 4 s on 4 vCPUs (AMD EPYC).", "Together these used 5.0 vCPU-hours."]}}